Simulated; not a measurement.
{"formula": "Ag2ZnIn2S5", "space_group": "Cm", "property": "Raman spectrum", "method": {"name": "harmonic modes at Γ, from force constants, Born charges and Raman tensors by perturbation theory in r²SCAN, with Placzek's formula for a powder's areas at 532 nm and 300 K, off resonance", "program": "The DFT code, with our own scripts for the modes, their symmetries and their areas", "known_error": "In our tests on 40 insulators, half of 110 measured Raman lines were met within 1.4%, and nine in ten within 7%."}, "notes": ["Strongest means of largest area. Widths aren't calculated, and a narrow line may stand taller.", "Only a few kinds of bond are examined in naming a mode's motion, so it may also stretch others.", "Polar modes are given at their transverse frequencies, with only the Raman area that is scattered within about 15 cm⁻¹ of those. Their longitudinal and oblique waves scatter at other frequencies, and are left out of the lines, the total and the shares.", "The remaining notes are on the crystal's structure and ground state.", "r²SCAN puts Cu's and Ag's filled d levels too high, so such a compound's gap is typically 0.6 to 1.1 eV too narrow, and can close."], "caution": "Some of these results are doubtful; see the notes after them.", "structure": {"cell": {"a": 20.972, "b": 3.984, "c": 5.849, "beta": 106.12}, "sites": [["Ag", "2a", 0, 0, 0], ["Ag", "2a", 0.2118, 0, 0.206], ["Zn", "2a", 0.4117, 0, 0.4127], ["In", "2a", 0.6032, 0, 0.6118], ["In", "2a", 0.8092, 0, 0.8003], ["S", "2a", 0.1066, 0, 0.8678], ["S", "2a", 0.3167, 0, 0.067], ["S", "2a", 0.5033, 0, 0.2746], ["S", "2a", 0.7061, 0, 0.4747], ["S", "2a", 0.903, 0, 0.6209]], "relaxed_in": "r²SCAN", "starting_structure": "a calculated one, made by putting other elements into a structure from the Materials Project or the Crystallography Open Database and relaxing it with the learned potential PET-OMat"}, "values": {"lines_allowed_by_symmetry": 27, "strongest_line_cm-1": null, "strongest_line_percent_of_area": null, "strongest_line_efficiency_1e-9_per_cm_per_sr": null, "total_efficiency_1e-9_per_cm_per_sr": null, "lines": [{"frequency_cm-1": 31, "symmetry": "A″", "area_percent_of_strongest": null, "kinetic_energy_and_motion": "Ag 86%"}, {"frequency_cm-1": 37, "symmetry": "A″", "area_percent_of_strongest": null, "kinetic_energy_and_motion": "Ag 42%, In 30%, S 16%"}, {"frequency_cm-1": 43, "symmetry": "A″", "area_percent_of_strongest": null, "kinetic_energy_and_motion": "In 68%, S 16%"}, {"frequency_cm-1": 52, "symmetry": "A′", "area_percent_of_strongest": null, "kinetic_energy_and_motion": "Ag 55%, In 29%"}, {"frequency_cm-1": 57, "symmetry": "A′", "area_percent_of_strongest": null, "kinetic_energy_and_motion": "Ag 65%, In 23%"}, {"frequency_cm-1": 60, "symmetry": "A′", "area_percent_of_strongest": null, "kinetic_energy_and_motion": "Ag 68%"}, {"frequency_cm-1": 68, "symmetry": "A″", "area_percent_of_strongest": null, "kinetic_energy_and_motion": "Zn 52%, In 31%, S 17%"}, {"frequency_cm-1": 73, "symmetry": "A′", "area_percent_of_strongest": null, "kinetic_energy_and_motion": "Ag 38%, In 32%, Zn 21%"}, {"frequency_cm-1": 111, "symmetry": "A′", "area_percent_of_strongest": null, "kinetic_energy_and_motion": "In 41%, Ag 41%"}, {"frequency_cm-1": 119, "symmetry": "A′", "area_percent_of_strongest": null, "kinetic_energy_and_motion": "In 62%, Ag 23%"}, {"frequency_cm-1": 130, "symmetry": "A′", "area_percent_of_strongest": null, "kinetic_energy_and_motion": "Zn 46%, In 25%, S 16%"}, {"frequency_cm-1": 152, "symmetry": "A′", "area_percent_of_strongest": null, "kinetic_energy_and_motion": "Zn 46%, In 25%"}, {"frequency_cm-1": 185, "symmetry": "A″", "area_percent_of_strongest": null, "kinetic_energy_and_motion": "S 85%"}, {"frequency_cm-1": 195, "symmetry": "A″", "area_percent_of_strongest": null, "kinetic_energy_and_motion": "S 85%"}, {"frequency_cm-1": 212, "symmetry": "A′", "area_percent_of_strongest": null, "kinetic_energy_and_motion": "S 82%"}, {"frequency_cm-1": 224, "symmetry": "A′", "area_percent_of_strongest": null, "kinetic_energy_and_motion": "S 89%"}, {"frequency_cm-1": 252, "symmetry": "A′", "area_percent_of_strongest": null, "kinetic_energy_and_motion": "S 87%"}, {"frequency_cm-1": 259, "symmetry": "A″", "area_percent_of_strongest": null, "kinetic_energy_and_motion": "S 75%, Zn 20%; stretches Zn–S"}, {"frequency_cm-1": 276, "symmetry": "A′", "area_percent_of_strongest": null, "kinetic_energy_and_motion": "S 77%, In 21%"}, {"frequency_cm-1": 286, "symmetry": "A″", "area_percent_of_strongest": null, "kinetic_energy_and_motion": "S 86%"}, {"frequency_cm-1": 292, "symmetry": "A′", "area_percent_of_strongest": null, "kinetic_energy_and_motion": "S 90%"}, {"frequency_cm-1": 293, "symmetry": "A″", "area_percent_of_strongest": null, "kinetic_energy_and_motion": "S 83%, In 17%"}, {"frequency_cm-1": 293, "symmetry": "A′", "area_percent_of_strongest": null, "kinetic_energy_and_motion": "S 92%"}, {"frequency_cm-1": 302, "symmetry": "A′", "area_percent_of_strongest": null, "kinetic_energy_and_motion": "S 78%, Zn 15%; stretches Zn–S"}, {"frequency_cm-1": 324, "symmetry": "A′", "area_percent_of_strongest": null, "kinetic_energy_and_motion": "S 88%"}, {"frequency_cm-1": 333, "symmetry": "A′", "area_percent_of_strongest": null, "kinetic_energy_and_motion": "S 90%"}, {"frequency_cm-1": 350, "symmetry": "A′", "area_percent_of_strongest": null, "kinetic_energy_and_motion": "S 84%"}], "optical_modes_by_where_symmetry_allows_them": {"Raman and infrared": "18A′ + 9A″"}, "mean_electronic_permittivity": 6.49}, "ground_state": {"method": "r²SCAN", "program": "dft", "energy_above_hull_meV_per_atom": 21, "magnetic_order": "none"}, "notes_on_the_results": {"notes": ["In r²SCAN the least direct gap is only 0.61 eV, under our limit of 0.7 eV, below which a response of third order depends strongly on the gap, and may not be converged. So the lines' areas are unsettled, and nothing that rests on them counts as a value.", "Its lines under 50 cm⁻¹ aren't counted among the strongest, in the shares or in the efficiencies. They lie close to the laser's own line, and their areas go nearly as the inverse square of an unsure frequency. As calculated, and in percent of the strongest line above 50 cm⁻¹, those areas are under 1 at 31, 23 at 37 and 6 at 43 cm⁻¹.", "By the unsettled areas, the line of largest area above 50 cm⁻¹, at 302 cm⁻¹ and of symmetry A′, has an efficiency of 1949 × 10⁻⁹ per cm and steradian, and 18% of the area of all the transverse lines above 50 cm⁻¹. Together, they have 10581 × 10⁻⁹ per cm and steradian.", "In the vibration at 302 cm⁻¹, with the largest move of an atom taken as 0.1 Å, the first-order changes of length include −0.07 to +0.12 Å for Zn–S (2.28 to 2.41 Å long, and changing most at 2.28), −0.04 to +0.05 Å for In–S (2.45 to 2.51 Å long, and changing most at 2.51) and −0.06 to +0.02 Å for Ag–S (2.52 to 2.56 Å long, and changing most at 2.55).", "For the three strongest lines above 50 cm⁻¹ by the unsettled areas, the sites with at least 15% of the kinetic energy are: S3 (43%), S2 (23%) and Zn (15%) in the A′ line at 302 cm⁻¹; S2 (47%), S5 (26%) and S1 (16%) in the A′ line at 224 cm⁻¹; S1 (77%) in the A′ line at 292 cm⁻¹. An element's sites are numbered in the structure's order.", "With a least direct gap of only 0.61 eV in r²SCAN, the Raman strengths are rough, and in our test a gap of 1.2 eV gave ZnO the wrong strongest line. They grow fast as a gap narrows, so any error in the gap shows in them, and a laser of 2.33 eV that is near the real gap, or above it, gives other strengths, by resonance.", "A separate calculation of its harmonic spectrum, by frozen waves, found no imaginary mode at its own wavevectors."]}, "run_times": {"this_property": ["r²SCAN DFPT Γ-point phonons, permittivity and Born charges with their ground state (10 atoms, 160 k-points, further k-points of its own for the field's response): 12 min on 4 vCPUs (Intel Xeon Platinum 8124M).", "r²SCAN DFPT Raman tensors and χ⁽²⁾ with their ground state (10 atoms, 48 k-points, 576-point k-mesh for the density and further k-points of its own for the field's response): 12 min on 16 vCPUs (AMD EPYC).", "Together these used 3.9 vCPU-hours."]}}